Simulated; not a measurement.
{"formula": "Rb2MgSiS4", "space_group": "Fddd", "property": "refractive index and optical absorption", "method": {"name": "r²SCAN+rVV10 by independent particles, moved to HSE06's gap, without excitons, local fields, phonons or spin–orbit coupling", "program": "dft", "known_error": "In our tests on 54 crystals with direct gaps over 1.2 eV, it missed the refractive index measured below the gap by 3% on average, while Abbe numbers were about a quarter too high, and absorption near the edge was often only half the measured."}, "notes": ["The remaining notes are on the crystal's structure and ground state.", "The gap in r²SCAN+rVV10 is typically 20 to 30% too narrow, by our tests."], "values": {"refractive_index_at_long_wavelengths": 1.9, "electronic_permittivity": 3.6, "refractive_index_at_589_nm": 1.95, "refractive_index_at_589_nm_by_polarisation": {"along a": 1.98, "along b": 1.94, "along c": 1.92}, "birefringence_at_long_wavelengths": 0.054, "birefringence_at_589_nm": 0.059, "abbe_number": 25, "onset_of_direct_absorption_at_1_per_μm_eV": 4.79, "onset_above_band_gap_eV": 0.72, "onset_of_direct_absorption_at_10_per_μm_eV": 5.16, "direct_absorption_at_589_nm_per_μm": 0, "efficiency_of_an_ideal_solar_cell_0.5_μm_thick_by_direct_absorption_percent": 0.0}, "structure": {"origin_choice": 2, "cell": {"a": 5.804, "b": 13.172, "c": 23.694}, "sites": [["Rb", "16g", 0.125, 0.125, 0.303], ["Mg", "8a", 0.125, 0.125, 0.125], ["Si", "8b", 0.125, 0.125, 0.625], ["S", "32h", 0.0904, 0.2803, 0.824]], "relaxed_in": "r²SCAN+rVV10", "starting_structure": "a calculated one from the Alexandria database"}, "ground_state": {"method": "r²SCAN+rVV10", "program": "dft", "energy_above_hull_meV_per_atom": 58, "magnetic_order": "none"}, "notes_on_the_results": {"notes": ["Every transition is moved up by 0.57 eV, which makes the least direct gap 4.07 eV, as in HSE06. That is also its band gap.", "The transition across r²SCAN+rVV10's least direct gap, at Γ, is weak: its Kane energy 2|p|²/m is 0.02 eV, as a mean over polarisations (0.05 along a, 0.00 along b and 0.00 along c). The first transition at that point whose mean Kane energy is 1 eV or more lies 0.70 eV higher.", "Direct absorption that is under 1 per μm, but can still matter in a thick piece, begins at the least direct gap of 4.07 eV.", "Some polarisation reaches 1 per μm at 4.76 eV, and at 4.88 eV all of them do, a spread of 0.12 eV. By axis, it is first reached at 4.88 eV along a, 4.79 eV along b and 4.76 eV along c.", "Up to 11 eV, the mean ε₂, smoothed by 0.1 eV, has peaks of 5.5 at 6.8 eV and 6.9 at 8.3 eV.", "The onsets share the error of HSE06's gap. In our tests on crystals other than halides to which it gave 4 to 6 eV, HSE06 missed 14 measured band gaps by 0.4 eV on average, nearly always too narrow, and 28 edges of absorption by as much, either way."]}, "run_times": {"this_property": ["HSE06 single point with band energies (16 atoms, 15 k-points, bands at 6 k-points): 27 s on 16 vCPUs (Intel Xeon).", "r²SCAN+rVV10 single point with independent-particle optics (16 atoms, 48 k-points, 24-point k-mesh for the optics, 137 bands, k·p interpolation between the k-points): 1.8 min on 4 vCPUs (Intel Xeon).", "r²SCAN+rVV10 single point with independent-particle optics (16 atoms, 48 k-points, 1 k-point for the optics, 35 empty bands): 44 s on 4 vCPUs (Intel Xeon).", "Together these used 17 vCPU-minutes."]}}